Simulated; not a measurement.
{"formula": "W2RuIr5", "space_group": "Amm2", "property": "optical response and colour of a metal", "method": {"name": "r²SCAN", "program": "dft", "known_error": "In our tests on 21 metals, its reflectance near 633 nm missed the measured one by 4 percentage points in the median, but by 19 to 28 in copper, TiN and AuAl₂, and in an earlier test by 38 in VN."}, "notes": ["The spectrum is that of independent particles, without local fields or spin–orbit coupling. The free electrons' damping isn't calculated, but taken as 0.1 eV. The transitions between bands are smeared by 0.1 eV, and their lifetimes, which would smooth peaks and dips, are left out.", "A reflectance is a flat surface's at normal incidence, and the colour is that of its mirror reflection in daylight. They and ε are means over polarisations. The film is free-standing and has that mean ε, and the sunlight is AM1.5G. The sphere is far smaller than the wavelength, and a value for a range is a mean over photon energy. The dip is the lowest clear local minimum from 390 to 750 nm, and its place is only rough.", "The lowest plasmon is taken as the first energy at which ε₁ rises through zero with an ε₂ under 2, or under 5 if that zero is sharp."], "structure": {"cell": {"a": 4.384, "b": 5.488, "c": 9.545}, "sites": [["W", "2a", 0, 0, 0], ["W", "2b", 0.5, 0, 0.3353], ["Ru", "2a", 0, 0, 0.5006], ["Ir", "2b", 0.5, 0, 0.8332], ["Ir", "4d", 0, 0.2497, 0.7501], ["Ir", "4e", 0.5, 0.2486, 0.5832]], "relaxed_in": "r²SCAN", "starting_structure": "a calculated one from the Open Quantum Materials Database"}, "values": {"unscreened_plasma_energy_of_free_electrons_eV": 4.87, "least_unscreened_plasma_energy_over_polarisations_eV": 4.65, "polarisation_of_plasmon_and_onset": "along a", "lowest_plasmon_eV": null, "interband_onset_eV": null, "reflectance_percent": {"450 nm": 60, "550 nm": 59, "633 nm": 57, "650 nm": 57}, "permittivity_at_633_nm": {"ε1": 16, "ε2": 33}, "dip_in_reflectance": {"wavelength_nm": 610, "reflectance_percent": 56}, "interband_ε2": {"0.5 eV": 38, "0.75 eV": 35, "1 eV": 36, "1.25 eV": 35, "1.5 eV": 32, "2 eV": 32, "3 eV": 37, "5 eV": 14}, "colour_CIELAB": {"L*": 81, "a*": -1, "b*": -2, "C*": 2}, "sunlight_absorbed_by_an_opaque_piece_percent": 40, "daylight_through_a_10_nm_film_percent": 11, "width_of_hyperbolic_range_eV": 0.0, "absorption_of_a_small_sphere_in_water_um2_per_um3": {"400 to 700 nm": 5.9, "700 to 1350 nm": 3.1}, "mean_interband_ε2_from_800_to_2500_nm": 35}, "ground_state": {"method": "r²SCAN", "program": "dft", "energy_above_hull_meV_per_atom": 0, "magnetic_order": "none"}, "notes_on_the_results": {"notes": ["The free electrons' plasma energy is 4.87 eV (5.3 along a, 4.6 along b and 4.7 along c). The plasmon is given for light polarised along a, where the crystal conducts best. That polarisation's ε₁ first rises through zero at 0.85 eV, but with an ε₂ of 28 that is too damped to count as a plasmon. That polarisation has no plasmon up to 24 eV.", "For light polarised along a, the ε₂ of the transitions between bands is already over 1 at 0.3 eV, the lowest energy that is looked at, so no onset is given.", "At 633 nm, depending on the polarisation, it reflects 61% along a, 55% along b and 54% along c, a contrast of 7 points.", "The absorption of a small sphere of it in water has no strong, clear peak between 0.5 and 5 eV, but rises to 30 μm² per μm³ by 5 eV. The sphere's plasmon needs ε₁ near −3.5 and a small ε₂.", "From 2.65 eV to 3.51 eV, ε₁ is negative for one polarisation and positive for another, and that is the widest of several such stretches. But to count as hyperbolic it has to be larger in size than ε₂ in both, and no such range is 0.05 eV wide. Within that stretch it comes nearest at 3.17 eV, where ε is −6.6 + 36i along a, 6.4 + 39i along b and 7.3 + 40i along c."]}, "run_times": {"this_property": ["r²SCAN single point with independent-particle optics (8 atoms, 576 k-points, 288-point k-mesh for the optics, 143 bands, k·p interpolation between the k-points): 1.8 min on 4 vCPUs (AMD EPYC)."]}}